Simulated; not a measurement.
{"molecule": "W(OMe)4", "what": "The cross section and rate for the ionisation of tetramethoxotungsten by electrons, with its polarisability, in the gas", "formula": "C4H12O4W", "ligands": {"OMe": "methoxo"}, "about": "Each species is calculated as one molecule in vacuum, in its lowest form found. Molecules are chosen to fill series, and some have never been made.", "series": ["The ions of M(OMe)4, in the gas", "The ions of WX4, in the gas", "The ions of W(OMe)ₙ, in the gas"], "method": {"structure": "The lowest form found of the neutral, a singlet, from starts that the learned potential OrbMol-v2 proposed. It was relaxed in ωB97X-D3(BJ), in PySCF.", "cross_section": "The binary-encounter-Bethe (BEB) model of Kim and Rudd (Phys. Rev. A 50, 3954), a formula with no fitted constant, on the binding and kinetic energies of Hartree–Fock orbitals from PySCF 2.15.1. Those are in def2-TZVP. The level with the largest share (99%) of the orbital that ωB97X-D3(BJ)'s ion lacks is moved to ωB97M-V's vertical ionisation energy, as is any that lies above that, and the others keep Hartree–Fock's energies, which are often too deep. The rates depend strongly on those levels, so they're rougher than the peak. It's the total over all the ions that a collision gives, but leaves out excitation followed by autoionisation. Orbitals of like energies are listed together. Atoms beyond Ne have that basis uncontracted, and SBKJC core potentials, after Huo and Kim (Chem. Phys. Lett. 319, 576). Ionisation from those cores is left out.", "on_G₀W₀'s_levels": "The same sum, on ωB97X-D3(BJ)'s orbitals in that basis, with their binding energies from PySCF's G₀W₀ (density-fitted, by analytic continuation), and with no level moved. Each estimates a band of the photoelectron spectrum, without spin–orbit coupling, though beyond about 20 eV a real band often breaks up into satellites. Levels that DFT puts deeper than 40 eV only keep DFT's energies, and are marked so. A level's make-up is Löwdin's, in the free atoms' orbitals.", "dipole_and_polarisability": "ωB97M-V without its VV10 term, in PySCF, with all electrons in x2c-TZVPPall and diffuse functions. The polarisability is the electronic part alone, from the dipole in small static fields."}, "checks_against_measurements": ["On 1 measured peak cross section of a transition metal's compound, BEB on Hartree–Fock's levels is off by 0.30 Å² (2.0%), but that is too few to judge. BEB on G₀W₀'s levels is off by 9.7%.", "The rates, and the cross sections away from the peak, aren't checked.", "On 23 measured first photoelectron bands of transition metals' compounds (mostly closed shells), G₀W₀ is off by a mean of 0.25 eV (2.6%) and at most 0.7 eV, which passes the limit of 5% that was set beforehand. Their deeper levels aren't checked.", "On 16 measured polarisabilities (of hydrides, halides, three metallocenes and OsO4), ωB97M-V is off by a mean of 0.31 Å³ (3.6%), which passes the limit of 6% that was set beforehand, as do its trends. It had no case like this one, so this counts as unchecked."], "doubts": ["Some of these results are doubtful; see the notes after them."], "vertical_ionisation_energy_eV": {"ωB97M-V": 6.93, "PBE0-D3(BJ)": 6.61, "r²SCAN-D4": 6.43, "B2GP-PLYP-D3(BJ)": 6.62}, "Hartree–Fock_orbitals_[binding_eV,kinetic_eV,electrons]": [[8.5, 39.3, 2, "moved to the ionisation energy"], [11.7, 56.1, 4], [12.3, 50.6, 4], [12.6, 51.8, 2], [12.8, 45.9, 4], [13.3, 43.1, 2], [16.1, 49.4, 4], [16.2, 38.4, 2], [16.7, 35.4, 4], [17.0, 40.2, 4], [17.1, 36.7, 4], [18.0, 37.8, 2], [18.4, 47.6, 4], [24.5, 44.5, 4], [25.2, 43.1, 4], [35.9, 72.5, 6], [36.6, 69.8, 2], [55.4, 49.9, 6], [95.7, 36.9, 2], [306.8, 436.0, 8], [559.2, 794.4, 8]], "BEB_cross_section_Å²": {"8 eV": 0.294, "10 eV": 0.843, "12 eV": 1.35, "15 eV": 3.09, "20 eV": 7.05, "30 eV": 13.8, "50 eV": 20.0, "70 eV": 21.8, "100 eV": 21.8, "200 eV": 18.0, "500 eV": 10.9, "1000 eV": 6.69}, "its_peak": {"eV": 83, "Å²": 22.0}, "BEB_rate_coefficient_for_Maxwellian_electrons_m³_per_s": {"kT = 2 eV": {"value": 1e-15, "with_the_methods'_highest_and_lowest_ionisation_energies": [1e-15, 1.4e-15]}, "kT = 3 eV": {"value": 5.4e-15, "with_the_methods'_highest_and_lowest_ionisation_energies": [5.4e-15, 6.6e-15]}, "kT = 5 eV": {"value": 2.9e-14, "with_the_methods'_highest_and_lowest_ionisation_energies": [2.9e-14, 3.2e-14]}, "kT = 10 eV": {"value": 1.4e-13, "with_the_methods'_highest_and_lowest_ionisation_energies": [1.4e-13, 1.5e-13]}}, "on_G₀W₀'s_levels": {"G₀W₀_levels_[binding_eV,kinetic_eV,electrons,make-up]": [[6.7, 36.7, 2, "67% W 5d, 27% W 6s"], [10.0, 62.7, 2, "79% O 2p"], [10.4, 57.0, 2, "72% O 2p"], [10.9, 54.2, 4, "68% O 2p"], [11.0, 55.9, 2, "69% O 2p"], [11.6, 47.6, 4, "46% O 2p"], [12.1, 45.3, 2, "38% O 2p, 22% C 2p"], [14.7, 49.2, 4, "44% O 2p, 32% C 2p"], [14.9, 38.3, 2, "47% C 2p, 25% O 2p"], [15.5, 34.9, 8, "45% C 2p, 28% O 2p"], [15.5, 40.0, 4, "40% C 2p, 36% O 2p"], [16.1, 36.2, 2, "37% O 2p, 34% C 2p"], [16.6, 48.4, 4, "45% O 2p, 26% C 2p"], [21.8, 46.6, 4, "36% C 2s, 31% H 1s"], [22.3, 45.1, 4, "36% C 2s, 29% H 1s"], [30.2, 72.6, 6, "66% O 2s"], [30.8, 70.0, 2, "63% O 2s"], [48.9, 50.5, 2, "99% W 5p", "DFT's"], [50.0, 49.6, 4, "95% W 5p", "DFT's"], [85.4, 37.3, 2, "97% W 5s", "DFT's"], [280.8, 435.6, 8, "99% C 1s", "DFT's"], [523.0, 793.8, 8, "100% O 1s", "DFT's"]], "BEB_cross_section_Å²": {"8 eV": 0.415, "10 eV": 1.03, "12 eV": 2.15, "15 eV": 4.59, "20 eV": 9.9, "30 eV": 17.6, "50 eV": 24.2, "70 eV": 25.9, "100 eV": 25.5, "200 eV": 20.7, "500 eV": 12.4, "1000 eV": 7.59}, "its_peak": {"eV": 78, "Å²": 26.0}, "BEB_rate_coefficient_for_Maxwellian_electrons_m³_per_s": {"kT = 2 eV": 1.4e-15, "kT = 3 eV": 7.8e-15, "kT = 5 eV": 4e-14, "kT = 10 eV": 1.9e-13}, "agreement": "Its first level, at 6.69 eV, is 3% below ωB97M-V's vertical ionisation energy without its spin–orbit shift. Its peak is 18% above that on Hartree–Fock's levels, and its rate at kT = 3 eV is 44% above theirs."}, "in_ωB97M-V": {"dipole_moment_D": 1.59, "mean_polarisability_Å³": 18.2}, "atoms_in_ωB97X-D3(BJ)_Å": "W 0.000 0.000 0.000; C -2.189 1.649 -1.391; O -1.406 1.160 -0.334; H -2.328 0.862 -2.152; H -1.698 2.519 -1.856; H -3.173 1.959 -1.002; C 2.608 -1.368 -0.952; O 1.647 -0.899 -0.046; H 3.025 -2.323 -0.588; H 2.171 -1.528 -1.952; H 3.430 -0.638 -1.043; C -0.588 -2.434 -1.821; O -0.576 -1.094 -1.412; H 0.228 -3.004 -1.344; H -1.547 -2.905 -1.548; H -0.468 -2.488 -2.916; C 1.115 0.321 2.845; O 0.419 0.667 1.677; H 2.001 -0.284 2.590; H 1.437 1.239 3.364; H 0.462 -0.259 3.518", "notes_on_the_results": {"doubts": ["ωB97M-V lies 0.31 eV outside the other functionals' range for the vertical ionisation energy, so the main value is unsure. In smaller compounds of transition metals where it did so, CCSD(T) usually lay towards the others."]}, "run_times": ["ωB97X-D3(BJ) relaxations of a neutral species, with its vibrations, and its single points in four functionals and with spin–orbit coupling, and its ions at that structure, its Hartree–Fock orbitals and its dipole in small fields, in PySCF (21 atoms): 1,395 s on 16 vCPUs (AMD EPYC).", "ωB97X-D3(BJ) single points of a neutral and its cation, with the neutral's Hartree–Fock orbitals and G0W0 levels, in PySCF (21 atoms): 187 s on 16 vCPUs (AMD EPYC)."]}